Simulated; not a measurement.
{"material": "amorphous Si₀.₉Ge₀.₁O₂ on Si", "family": "amorphous insulators on silicon, germanium and other cubic channels", "design": {"channel": "Si", "host": "Si", "guest": "Ge", "share": 0.1, "nitrogen": 0}, "what": "one cell of amorphous Si₀.₉Ge₀.₁O₂", "formula": "Ge4O78Si35", "method": "Quenched from the melt with the learned potential PET-MAD, which also gave the vibrations, and relaxed with its cell in r²SCAN (our DFT code). The gap with vibrations is from one snapshot, so its difference from the gap at rest is noisy. A gap is at Γ. It passes over one filled level for every 20 anions, and up to as many empty ones that are spread over fewer than ten atoms. The optical permittivity is from r²SCAN in VASP.", "check_against_measurements": {"summary": "This method failed its check, against internal photoemission from one group on 12 channels and photoemission from seven groups on silicon. Between channels, a change in the insulator's conduction edge over the channel's valence edge was 0.68 eV off (root mean square), where 0.5 was allowed and predicting no change gives 0.70. A change of insulator was 0.69 eV off for electrons, against 0.64, and 0.87 for holes, against 0.92. Without silica, both were about twice as far off as predicting no change. Against internal photoemission, the conduction edges of insulators other than silica lay 0.5 eV too low on silicon, on average, and 0.5 eV too high on germanium. Barriers for holes were 0.7 eV too high on average, and Al₂O₃'s and HfO₂'s on silicon 0.9 to 2.3 eV too high. Nine of the alloy channels weren't compared, SiGe among them. The channel's gap, which the barrier for electrons subtracts, is unchecked, as are the density, the permittivity and the bonds.", "properties": {}}, "caveats": ["By our own rule, a cell is partly crystallised if its cations' strongest Bragg peak is over half a perfect crystal's. Glassy ones have 0.15 to 0.4 of it, and some lie between.", "The hybrid's gaps of these glasses can miss those of real films by about 2 eV either way. Silica's is 9.9 eV against a measured 8.9 (Afanas'ev and Stesmans, 2000)."], "quench_ps": 13.8, "partly_crystallised": false, "density_g_cm3": 2.479, "optical_permittivity_zz": 2.231, "gap_ev": {"r2scan": 5.779, "hse06": 6.983, "dielectric_dependent_pbe0": 9.899, "dielectric_dependent_pbe0_with_vibrations": 9.566}, "cations": {"Ge": {"anions_around": 4.0, "median_bond_angstrom": 1.735}, "Si": {"anions_around": 4.0, "median_bond_angstrom": 1.619}}, "largest_force_left_ev_angstrom": 0.035, "structure_from_learned_potential": {"lattice_angstrom": [[11.907, 0.0, 0.0], [0.0, 11.907, 0.0], [0.0, 0.0, 11.907]], "sites_fractional": [["O", 0.9177, 0.0353, 0.2054], ["Ge", 0.1522, 0.5771, 0.7841], ["O", 0.2773, 0.6814, 0.0109], ["O", 0.2973, 0.0403, 0.9803], ["Si", 0.8901, 0.9005, 0.2179], ["O", 0.5286, 0.3878, 0.8733], ["Si", 0.2293, 0.3023, 0.3273], ["O", 0.2134, 0.4738, 0.0435], ["Si", 0.5479, 0.4812, 0.9678], ["O", 0.2379, 0.2524, 0.0027], ["O", 0.2, 0.8168, 0.1535], ["Si", 0.8287, 0.328, 0.282], ["O", 0.4228, 0.9148, 0.4934], ["Si", 0.7811, 0.9078, 0.4511], ["O", 0.0271, 0.6713, 0.4783], ["O", 0.5239, 0.8031, 0.3259], ["Si", 0.3008, 0.5529, 0.9789], ["Si", 0.0048, 0.0472, 0.8093], ["O", 0.0997, 0.1127, 0.8886], ["Si", 0.4275, 0.3451, 0.4771], ["O", 0.2779, 0.5375, 0.8469], ["O", 0.5123, 0.9342, 0.6845], ["O", 0.427, 0.6251, 0.4086], ["O", 0.1541, 0.9713, 0.3045], ["O", 0.5789, 0.5877, 0.2558], ["Si", 0.7669, 0.5167, 0.6402], ["O", 0.5101, 0.1804, 0.8929], ["O", 0.0714, 0.9385, 0.7643], ["Si", 0.9525, 0.3353, 0.9266], ["O", 0.8492, 0.5801, 0.5541], ["O", 0.4603, 0.7559, 0.854], ["Si", 0.6632, 0.2855, 0.5882], ["O", 0.5137, 0.0522, 0.0665], ["O", 0.0266, 0.5742, 0.8583], ["O", 0.854, 0.9952, 0.5249], ["O", 0.3763, 0.2693, 0.7518], ["O", 0.3566, 0.2466, 0.5344], ["Si", 0.8767, 0.1194, 0.5755], ["Si", 0.3762, 0.5927, 0.5293], ["O", 0.2336, 0.1678, 0.3214], ["O", 0.5924, 0.2629, 0.702], ["O", 0.7508, 0.4355, 0.2514], ["Si", 0.003, 0.3065, 0.4655], ["Si", 0.8928, 0.5622, 0.8758], ["O", 0.1871, 0.7569, 0.3573], ["Ge", 0.6008, 0.7184, 0.8749], ["Si", 0.8391, 0.147, 0.1951], ["O", 0.7522, 0.387, 0.6063], ["O", 0.1294, 0.3291, 0.4178], ["O", 0.5908, 0.7534, 0.5224], ["O", 0.0001, 0.829, 0.2525], ["O", 0.3267, 0.8781, 0.7185], ["Si", 0.0881, 0.3517, 0.6911], ["O", 0.7994, 0.902, 0.3169], ["O", 0.8643, 0.2324, 0.9164], ["Si", 0.3906, 0.9565, 0.6206], ["Si", 0.5425, 0.8574, 0.4503], ["O", 0.9097, 0.3644, 0.3844], ["O", 0.7614, 0.1158, 0.0881], ["O", 0.7527, 0.1811, 0.5743], ["O", 0.8192, 0.5438, 0.7626], ["Si", 0.9124, 0.6991, 0.5475], ["Si", 0.1542, 0.7209, 0.4825], ["O", 0.8548, 0.6725, 0.9461], ["Si", 0.389, 0.9954, 0.0746], ["Si", 0.2152, 0.0684, 0.2334], ["O", 0.3251, 0.0738, 0.6402], ["O", 0.4779, 0.9629, 0.8875], ["O", 0.6205, 0.4525, 0.0793], ["O", 0.3846, 0.6857, 0.2022], ["O", 0.751, 0.6305, 0.1337], ["O", 0.3562, 0.3523, 0.3569], ["O", 0.1482, 0.8336, 0.5607], ["O", 0.8399, 0.8364, 0.108], ["Si", 0.554, 0.0628, 0.9365], ["Si", 0.5022, 0.2772, 0.8018], ["O", 0.6166, 0.5777, 0.9022], ["O", 0.1764, 0.2478, 0.6706], ["O", 0.3979, 0.86, 0.07], ["O", 0.6485, 0.9423, 0.4583], ["O", 0.0427, 0.3336, 0.0273], ["Si", 0.7814, 0.7301, 0.0454], ["O", 0.1486, 0.4733, 0.6821], ["Si", 0.6757, 0.5263, 0.1808], ["Ge", 0.0835, 0.8149, 0.6922], ["O", 0.6823, 0.0506, 0.8937], ["Si", 0.1338, 0.8431, 0.2677], ["O", 0.8241, 0.7853, 0.492], ["Si", 0.3166, 0.7609, 0.112], ["O", 0.1414, 0.0974, 0.1198], ["O", 0.4276, 0.5222, 0.0124], ["O", 0.9033, 0.2694, 0.1796], ["O", 0.9514, 0.7517, 0.6687], ["Si", 0.5769, 0.6788, 0.6322], ["O", 0.3999, 0.4601, 0.5441], ["O", 0.6715, 0.7864, 0.9829], ["Si", 0.1697, 0.3498, 0.0714], ["O", 0.1707, 0.7183, 0.7575], ["O", 0.876, 0.4467, 0.9458], ["O", 0.9642, 0.1766, 0.4862], ["O", 0.5642, 0.3138, 0.4908], ["Si", 0.3061, 0.2088, 0.6525], ["O", 0.7657, 0.2023, 0.301], ["O", 0.6391, 0.5598, 0.624], ["Ge", 0.8066, 0.1021, 0.9496], ["O", 0.6413, 0.7424, 0.7358], ["O", 0.9412, 0.1084, 0.7003], ["Si", 0.4817, 0.6754, 0.2961], ["O", 0.3397, 0.0298, 0.1959], ["O", 0.2453, 0.6306, 0.5287], ["O", 0.4417, 0.6537, 0.6337], ["Si", 0.1904, 0.1237, 0.9927], ["O", 0.9076, 0.0092, 0.8989], ["O", 0.9971, 0.3576, 0.5908], ["Si", 0.4433, 0.8759, 0.7922], ["O", 0.1856, 0.3439, 0.2059], ["O", 0.0225, 0.3383, 0.8088]]}, "structure_after_r2scan": {"lattice_angstrom": [[11.392, 0.264, -0.54], [0.264, 12.038, -0.511], [-0.54, -0.511, 12.367]], "sites_fractional": [["O", 0.8919, 0.0351, 0.2282], ["Ge", 0.1417, 0.5873, 0.7943], ["O", 0.3119, 0.6563, 0.0165], ["O", 0.29, 0.0303, 0.9824], ["Si", 0.8714, 0.9024, 0.2172], ["O", 0.5877, 0.3491, 0.9013], ["Si", 0.2065, 0.3022, 0.3282], ["O", 0.202, 0.4694, 0.0551], ["Si", 0.5484, 0.462, 0.9695], ["O", 0.2211, 0.2432, 0.0263], ["O", 0.2053, 0.7936, 0.1505], ["Si", 0.8405, 0.3335, 0.2726], ["O", 0.4271, 0.9376, 0.5143], ["Si", 0.7894, 0.8972, 0.4477], ["O", 0.017, 0.6589, 0.4538], ["O", 0.5255, 0.7983, 0.3623], ["Si", 0.2968, 0.5238, 0.9889], ["Si", 0.0065, 0.0449, 0.7866], ["O", 0.0883, 0.1092, 0.8873], ["Si", 0.418, 0.3376, 0.4862], ["O", 0.2559, 0.5128, 0.8609], ["O", 0.5147, 0.9407, 0.7129], ["O", 0.4473, 0.607, 0.4005], ["O", 0.1625, 0.9638, 0.2885], ["O", 0.6182, 0.6015, 0.2707], ["Si", 0.7687, 0.5183, 0.6302], ["O", 0.5008, 0.1552, 0.8676], ["O", 0.0718, 0.928, 0.7549], ["Si", 0.9357, 0.3533, 0.9148], ["O", 0.8534, 0.5638, 0.5463], ["O", 0.4207, 0.762, 0.8385], ["Si", 0.6698, 0.2739, 0.5986], ["O", 0.5053, 0.0679, 0.0716], ["O", 0.0227, 0.6111, 0.873], ["O", 0.8796, 0.9833, 0.5142], ["O", 0.4046, 0.3036, 0.7521], ["O", 0.3309, 0.2676, 0.5461], ["Si", 0.8964, 0.1124, 0.5596], ["Si", 0.3843, 0.5888, 0.5093], ["O", 0.2068, 0.169, 0.3105], ["O", 0.6198, 0.2396, 0.7108], ["O", 0.7963, 0.4534, 0.2327], ["Si", 0.9906, 0.2981, 0.4667], ["Si", 0.8849, 0.5852, 0.8722], ["O", 0.1742, 0.7576, 0.35], ["Ge", 0.555, 0.6972, 0.8799], ["Si", 0.8748, 0.155, 0.1801], ["O", 0.7427, 0.3872, 0.6207], ["O", 0.11, 0.3337, 0.4177], ["O", 0.6011, 0.7866, 0.5668], ["O", 0.9942, 0.8301, 0.2231], ["O", 0.3143, 0.9096, 0.7152], ["Si", 0.0752, 0.3625, 0.6997], ["O", 0.7986, 0.883, 0.3182], ["O", 0.8388, 0.2573, 0.8879], ["Si", 0.3954, 0.9779, 0.6377], ["Si", 0.5483, 0.8694, 0.4783], ["O", 0.872, 0.3505, 0.4024], ["O", 0.8958, 0.1311, 0.0549], ["O", 0.7673, 0.1769, 0.5648], ["O", 0.8223, 0.562, 0.7508], ["Si", 0.9122, 0.6813, 0.5347], ["Si", 0.1467, 0.7099, 0.4616], ["O", 0.8275, 0.6893, 0.9434], ["Si", 0.3896, 0.9934, 0.0792], ["Si", 0.2082, 0.0626, 0.2256], ["O", 0.3444, 0.1032, 0.6563], ["O", 0.4925, 0.9471, 0.9085], ["O", 0.6363, 0.4872, 0.076], ["O", 0.4102, 0.6873, 0.2067], ["O", 0.7778, 0.6477, 0.1423], ["O", 0.3431, 0.3378, 0.3665], ["O", 0.1526, 0.8133, 0.556], ["O", 0.8012, 0.8561, 0.1033], ["Si", 0.551, 0.0647, 0.9502], ["Si", 0.5313, 0.2624, 0.8067], ["O", 0.5451, 0.5557, 0.8828], ["O", 0.1825, 0.2693, 0.6975], ["O", 0.4003, 0.8577, 0.0787], ["O", 0.6572, 0.9473, 0.4675], ["O", 0.018, 0.3416, 0.0274], ["Si", 0.7604, 0.7353, 0.0489], ["O", 0.1105, 0.4894, 0.6858], ["Si", 0.706, 0.5478, 0.1821], ["Ge", 0.0995, 0.8033, 0.6826], ["O", 0.6912, 0.0687, 0.9539], ["Si", 0.1337, 0.8357, 0.2534], ["O", 0.8178, 0.7733, 0.4872], ["Si", 0.3337, 0.7521, 0.1143], ["O", 0.1277, 0.0806, 0.1109], ["O", 0.4192, 0.4534, 0.0101], ["O", 0.958, 0.2592, 0.2307], ["O", 0.9673, 0.7321, 0.6538], ["Si", 0.5749, 0.6899, 0.6397], ["O", 0.4154, 0.4637, 0.5399], ["O", 0.622, 0.7496, 0.0039], ["Si", 0.1525, 0.3523, 0.0828], ["O", 0.1885, 0.7135, 0.7606], ["O", 0.8665, 0.473, 0.9314], ["O", 0.9729, 0.1648, 0.4722], ["O", 0.5553, 0.2883, 0.5072], ["Si", 0.3136, 0.2359, 0.6657], ["O", 0.7563, 0.2298, 0.219], ["O", 0.6409, 0.5755, 0.6009], ["Ge", 0.822, 0.1235, 0.9283], ["O", 0.6241, 0.7231, 0.7647], ["O", 0.9726, 0.1134, 0.679], ["Si", 0.5028, 0.6725, 0.3105], ["O", 0.342, 0.0355, 0.1955], ["O", 0.2443, 0.6127, 0.4891], ["O", 0.4346, 0.6697, 0.6137], ["Si", 0.1776, 0.116, 0.9984], ["O", 0.8828, 0.0255, 0.8372], ["O", 0.9853, 0.3421, 0.593], ["Si", 0.4334, 0.8848, 0.7983], ["O", 0.1687, 0.3563, 0.2141], ["O", 0.0136, 0.3547, 0.8112]]}, "run_times": ["r²SCAN and HSE06 on the channel's crystal in our DFT code (8 atoms): 26 s on 16 vCPUs (Intel Xeon).", "melt, quench and vibrations of the glass with PET-MAD, 6 runs (117 atoms): 914 to 1,904 s each on 4 vCPUs (AMD EPYC, Intel Xeon).", "r²SCAN relaxation of the glass in our DFT code, 6 runs (117 atoms): 102 to 720 s each on 16 vCPUs (AMD EPYC, Intel Xeon).", "levels of the glass in our DFT code, once with HSE06 and twice with dielectric-dependent PBE0, 6 runs (117 atoms): 226 to 558 s each on 16 vCPUs (AMD EPYC, Intel Xeon).", "melt and quench of the insulator on the channel with PET-MAD, 10 runs (230 atoms): 551 to 1,317 s each on 16 vCPUs (AMD EPYC, Intel Xeon).", "r²SCAN relaxation of the stack in our DFT code, 10 runs (230 atoms): 90 to 195 s each on 16 vCPUs (AMD EPYC, Intel Xeon)."]}